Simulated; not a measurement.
{"film": "amorphous Ga–Zn oxide (Ga:Zn = 1:1)", "defect": "one added H", "method": "Plane-wave PAW DFT in VASP 6.6.1, with the potentials In_d, Ga_d_GW, Zn, O and H, at 450 eV, in a periodic amorphous cell of about 72 metal atoms, made self-consistent at the one k-point (¼, ¼, ¼). Each run begins with a rough one in PBEsol, which in a charged cell gives a BRMIX warning, as it starts from neutral atoms. Every run is a single point at a structure that r²SCAN relaxed in our DFT code, in a cell that a learned potential had quenched. A defect's structure is a minimum from a search about one site. It needn't be the lowest there, nor its charge the stable one. The cell has one defect for about 100 O, and a uniform background cancels any charge. Its O are matched to the perfect film's by the least movement, which also names any vacant site, and a distance from the defect is from the nearest of that site and its H. r²SCAN and LAK are meta-GGAs, and HSE06 is a screened hybrid. A shift is a core electron's binding energy, as XPS sees it, less its element's mean in the perfect cell. An initial-state shift has no hole, and is that of the depth of r²SCAN's 1s level, for the metals too. A shift with the hole comes from the cost in total energy of taking an electron from one atom's O 1s, In 3d, Ga 2p or Zn 2p shell and out of the cell, while the valence electrons relax, without spin, and the atoms and the other core electrons are held. That cost less the 1s level's depth is set against its mean over eight O, or two atoms of that metal, drawn at random from the perfect cell, and the difference is added to the initial-state shift. A defect's cell is aligned with the perfect one on the levels of the half of the atoms that lie furthest from the defect. The atoms described are any hydroxyl's O, the nearest metal to any H on metal and, where electrons are trapped, the nearby metal or pair of metals whose spheres gain most s electrons in r²SCAN. Beside an H, those must also match the metals that hold the electrons in our DFT code. If that leaves no O or no metal, the most changed one is added, which is that within 4 Å whose 1s level the defect moves most, up or down. In, Ga and Zn count as bonded to O within 2.65, 2.35 and 2.5 Å, and to H within 2.45, 2.2 and 2.25, and H to O within 1.3.", "film's_making": "The film is modelled by 8 cubic, periodic and stoichiometric cells of 162 atoms, with no surface and no hydrogen of their own. A learned potential cooled each from a melt, at 10 K/ps from 1,900 to 700 K, at no pressure. r²SCAN relaxed the cells to zero pressure, though a cube keeps a shear stress of about 1 GPa, and aged them: it put a vacancy (neutral, and +2) or a proton at each O, or a hydride beside each metal atom, relaxed, undid that and relaxed again, and kept any form that was over 0.04 eV lower with no O–O or metal–metal bond. A wider search can still find lower ones. A sputtered or ALD film isn't made so, and its structure may differ.", "known_errors": "An initial-state shift can have the wrong sign beside a defect: in our first 450 or so defects, r²SCAN's hole added 0.4 to 1.0 eV at a hydroxyl, and took 0.3 to 1.0 eV from a metal with trapped electrons, 0.2 ± 0.1 from a hydride's metal and 0.1 ± 0.2 from an O beside a vacancy. Beside a charged defect that was alone, with no free carriers, the shifts would be roughly 0.2 eV higher for each positive charge and lower for each negative one, which can be 100% of them, and that isn't added. The few drawn atoms leave the zero of the shifts with a hole unsure by about 0.04 eV, or 8% of a shift of 0.5 eV. In five defects' cells, a cutoff of 600 eV or four k-points moved r²SCAN's shifts by at most 0.01 eV, or 2% of their mean size. Between gases, such shifts were within about 5% of those of PySCF with all electrons, though each metal had only two or three gases. No larger cell was tried, and no second code has repeated a film.", "lab_check": "Against hydroxyls' measured O 1s shifts in eight crystalline hydroxides and oxyhydroxides, r²SCAN's were 14% (0.16 eV) off on average, mostly too small, which passes our bar of 25%. LAK's and HSE06's were 12% off. In amorphous InGaZnO₄, ZnGa₂O₄ and ZnAl₂O₄, seven separations of O 1s from a metal's line, less the same in that metal's own oxide, were 92% (0.23 eV) off in r²SCAN, which misses that bar, though the sources themselves scatter by 0.1 to 0.3 eV. The shifts of metal–metal bonds in GaSe and InSe had the right sign and were 33% too small, but are too few for a test. No shift at a vacancy or a hydride was checked.", "series": "XPS shifts: added H atoms in amorphous Ga–Zn oxide (Ga:Zn = 1:1)", "cell": {"name": "cell 1, site 110", "atoms_with_no_defect": "Ga36 Zn36 O90", "side_Å": 12.61, "film's_density_g/cm³": 5.17}, "charge": "+1", "hydrogen_is": "a hydroxyl", "atoms_within_4_Å_of_the_defect_or_described_below,_by_their_numbers_in_this_cell,_xyz_in_Å": "H 162: 0.00 0.00 0.00; O 73: 0.11 -0.43 -0.93; O 74: -0.44 0.46 1.38; Ga 10: -0.92 -2.00 -0.88; Ga 12: 1.75 -0.26 -1.77; Ga 17: -2.23 0.04 1.21; Zn 63: -0.35 2.39 0.91; Zn 43: 0.59 -0.77 2.57; O 121: -2.32 -1.52 0.19; O 114: -0.45 2.62 -1.04; O 97: 1.75 -2.06 1.58; O 85: -3.01 1.24 0.04; O 75: 3.01 0.93 -1.21; O 110: 2.49 -1.93 -1.51; Ga 19: -2.29 2.40 -1.24; O 137: 0.07 -3.49 -0.59; Zn 57: 3.21 -1.77 0.29; O 104: -1.88 -2.37 -2.37; O 92: 1.63 0.38 -3.46", "atoms": [{"line": "O 1s of atom 73", "is": "a hydroxyl's O", "neighbours_(and_how_many_O_each_metal_has)": "Ga at 1.85 Å (4 O), Ga at 1.88 Å (4 O); H at 1.028 Å", "from_the_defect_Å": 1.03, "in_the_perfect_film": "Ga at 1.78 Å (4 O), Ga at 1.78 Å (4 O)", "moved_from_there_Å": 0.18, "initial-state_shift_in_r²SCAN_eV": 1.33, "of_which_the_change_from_the_perfect_film_eV": 1.88, "shift_with_the_hole_eV": {"r²SCAN": 1.99, "LAK": 2.11, "HSE06": 2.05}}, {"line": "Ga 2p of atom 10", "is": "the most changed metal within 4 Å", "neighbours": "O at 1.81, 1.81, 1.83 and 1.88 Å; nearest metal Zn at 2.93 Å", "from_the_defect_Å": 2.37, "in_the_perfect_film": "O at 1.78, 1.85, 1.85 and 1.85 Å; nearest metal Zn at 2.88 Å", "moved_from_there_Å": 0.18, "initial-state_shift_in_r²SCAN_eV": 0.39, "of_which_the_change_from_the_perfect_film_eV": 0.64, "shift_with_the_hole_eV": {"r²SCAN": 0.44, "LAK": 0.44, "HSE06": 0.47}}], "other_atoms_within_4_Å": {"columns": "the atom (and its neighbours), its distance from the defect in Å, its initial-state shift in r²SCAN, and the change in that from the perfect film, in eV", "rows": ["O 74 (GaZn2) 1.52 0.60 0.82", "Ga 12 (4 O) 2.50 0.40 0.61", "Ga 17 (4 O) 2.54 0.43 0.42", "Zn 63 (4 O) 2.58 0.52 0.23", "Zn 43 (4 O) 2.75 -0.07 0.28", "O 121 (Ga3) 2.78 0.57 0.29", "O 114 (Ga2Zn) 2.86 0.54 0.14", "O 97 (GaZn3) 3.13 0.14 0.05", "O 85 (Ga2Zn) 3.25 0.40 0.17", "O 75 (Ga2Zn) 3.38 0.03 0.20", "O 110 (GaZn3) 3.49 0.71 0.19", "Ga 19 (4 O) 3.54 0.29 0.10", "O 137 (Ga2Zn2) 3.54 0.36 0.21", "Zn 57 (4 O) 3.68 0.39 0.06", "O 104 (Ga2Zn) 3.84 -0.08 0.16", "O 92 (Ga2Zn) 3.85 0.24 0.22"]}, "initial-state_shifts_in_r²SCAN_of_the_cell's_89_O_other_than_a_hydroxyl's": {"mean_change_from_the_perfect_film_of_the_10_within_4_Å_eV": 0.25, "greatest_eV": {"here": 0.8, "at_the_same_sites_in_the_perfect_film": 0.81}, "number_over_+0.8_eV": {"here": 0, "at_the_same_sites_in_the_perfect_film": 1}}, "rough_addition_to_the_shifts_beside_the_defect_if_it_were_alone,_with_no_background_or_free_carriers,_as_a_point_charge_in_the_film's_calculated_static_permittivity_eV": 0.25, "mean_seconds_for_one_hole_on_16_vCPUs,_with_the_last_two_starting_from_r²SCAN's_orbitals": {"the start in PBEsol": 247, "r²SCAN": 274, "LAK": 322, "HSE06": 2642}, "run_times": ["r²SCAN ground state, with core levels and field gradients, in VASP, 2 runs (162 to 163 atoms): 387 to 800 s each on 16 vCPUs (AMD EPYC, Intel Xeon).", "single points with a core hole in r²SCAN, then LAK, then HSE06, in VASP, 2 runs (163 atoms): 3,232 to 3,741 s each on 16 vCPUs (AMD EPYC, Intel Xeon).", "LAK ground state, with core levels and field gradients, in VASP (163 atoms): 719 s on 16 vCPUs (AMD EPYC).", "HSE06 ground state, with core levels and field gradients, in VASP (163 atoms): 3,404 s on 16 vCPUs (AMD EPYC)."]}